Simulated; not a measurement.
{"formula": "Sc2Zn2Ga", "space_group": "C2/m", "property": "electric field gradients and quadrupole couplings", "method": {"name": "r²SCAN", "program": "dft", "known_error": "In our tests on 74 crystals, none a known magnet or with a U, 83 quadrupole couplings lay typically 10% from the measured ones, but small ones can be far off, and in four salts with nearly degenerate d orbitals Fe's Mössbauer splittings were mostly 1.6 to 3 times too large."}, "notes": ["The gradients are for atoms at rest. Vzz is the tensor's principal value of largest size. A coupling is the size of eQVzz/h, for the isotope's tabulated quadrupole moment Q (Stone, IAEA, INDC(NDS)-0833, 2021). A site's number counts its element's sites in the structure's order.", "The gradients are those of the magnetic state, whose order, uneven filling of the orbitals or slight distortion can give a site a gradient or an asymmetry that the structure's symmetry forbids. Where it makes a site's atoms differ, the largest is given. An NQR line leaves out the hyperfine field of that order, which would split it."], "caution": "Some of these results are doubtful; see the notes after them.", "structure": {"cell": {"a": 10.072, "b": 4.152, "c": 9.742, "beta": 116.05}, "sites": [["Sc", "4i", 0.0158, 0, 0.3326], ["Sc", "4i", 0.1834, 0, 0.0956], ["Zn", "4i", 0.3621, 0, 0.4371], ["Zn", "4i", 0.4731, 0, 0.1149], ["Ga", "4i", 0.2756, 0, 0.6689]], "relaxed_in": "r²SCAN", "starting_structure": "a calculated one from the Alexandria database"}, "values": {"sites": {"Sc1": {"Vzz_1e21_V_per_m2": -1.6, "asymmetry": 0.89, "isotope": "45Sc", "quadrupole_coupling_size_MHz": 8.49, "highest_NQR_line_MHz": 1.66}, "Sc2": {"Vzz_1e21_V_per_m2": 1.26, "asymmetry": 0.52, "isotope": "45Sc", "quadrupole_coupling_size_MHz": 6.7, "highest_NQR_line_MHz": 1.39}, "Zn1": {"Vzz_1e21_V_per_m2": 4.0, "asymmetry": 0.07, "isotope": "67Zn", "quadrupole_coupling_size_MHz": 11.8, "highest_NQR_line_MHz": 3.54}, "Zn2": {"Vzz_1e21_V_per_m2": 1.94, "asymmetry": 0.06, "isotope": "67Zn", "quadrupole_coupling_size_MHz": 5.72, "highest_NQR_line_MHz": 1.72}, "Ga": {"Vzz_1e21_V_per_m2": 5.89, "asymmetry": 0.06, "Vzz_axis": "along c", "isotope": "69Ga", "quadrupole_coupling_size_MHz": 24.3, "highest_NQR_line_MHz": 12.2}}}, "ground_state": {"method": "r²SCAN", "program": "dft", "energy_above_hull_meV_per_atom": 76, "magnetic_order": "ferromagnetic", "kind_of_order_is_decided_in_this_method": false}, "notes_on_the_results": {"notes": ["By Löwdin's projections, Ga's p orbital along the axis of Vzz holds 1.05 electrons, and the two across it 1.15 each on average. These counts move charge from anions to cations, so they compare only between sites with like neighbours, and to about 0.03 electron. In our tests an imbalance of under 0.2 electron followed the gradient poorly.", "At Sc1, Sc2, Zn1 and Zn2, a coarser mesh of k-points may change the gradient by up to a quarter, or by 0.04 × 10²¹ V/m² where it is small.", "Where the asymmetry is near 1, Vzz's sign and axis say little.", "The remaining notes are on the crystal's structure and ground state.", "The magnetic order is undecided, since the lowest states are too close to rank with confidence. DFT often gives a metal weak moments that the real one lacks, so this one's may not be real."]}, "run_times": {"this_property": ["r²SCAN single point with electric field gradients, 2 runs (10 atoms, spin-polarised): 2.6 min (1,024 k-points) and 6.4 min (2,304 k-points) on 16 vCPUs (Intel Xeon).", "r²SCAN single point (10 atoms, 540 k-points, spin-polarised): 2.3 min on 16 vCPUs (Intel Xeon).", "Together these used 3.0 vCPU-hours."]}}